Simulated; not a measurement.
{"material": "Hf0.5Zr0.5O2 with Ga on 9.38% of the cation sites and P on 9.38% of the cation sites, stress-free", "wanted": "its permittivity, stiffness and piezoelectric constants", "series": ["Hf0.5Zr0.5O2 with 3 X on cation sites and 3 P on cation sites, in a cell of 32 formula units, stress-free: the element X changes", "Hf0.5Zr0.5O2 with n Ga on cation sites and n P on cation sites, in a cell of 32 formula units, stress-free: the number n changes", "Fluorite oxides with 3 Ga on cation sites and 3 P on cation sites, in a cell of 32 formula units, stress-free: the host changes"], "method": "Plane-wave PAW DFT in our DFT code, at 0 K, in a neutral periodic cell of 32 formula units, Hf13Zr13Ga3P3O64, with a smooth cutoff centred at 570 eV (510 in HSE06). Structures were searched with the learned potential PET-MAD, and relaxed on the forces of r²SCAN+rVV10. The cations are in one fixed quasi-random arrangement. The search for the tetragonal phase leans against forms in which Hf and Zr lose their eighth bond, so such a form can lie lower. The cell's edges are relaxed and its angles held, but for the monoclinic one. Values in r²SCAN, PBEsol, LDA and HSE06 are each relaxed again in that functional, on its own lattice. Gaps are between the last filled and the first empty level on four k-points that include Γ, after a search for lower electronic states. Optical permittivities and Born charges are by perturbation theory, on k-points that our DFT code refines. The ions' harmonic response, the stiffness and the Berry phases are by finite differences on the k-point (¼, ¼, ¼), and in HSE06 on those four points.", "definitions": "Permittivities are relative and at fixed strain, stiffnesses are at fixed field, and piezoelectric constants are the proper ones. All are those of one domain, with no part from moving walls, hopping defects or a change of phase. Axes 1, 2 and 3 are x, y and z, which lie along or near each cell's a, b and c. In the polar phase a is the long axis, and c points along the polarisation as counted from the fluorite structure. The tetragonal phase has a cell like the fluorite's, and its fourfold axis is that of its largest shift, which is usually a. d33f is along c, with the plane across it clamped. A mean is a third of the trace. The effective polar frequency is that at which one vibration with all the Born charges' strength would give the ions' part of the permittivity. The shifts are means along axis 3, for a field or a strain along it, and linearity is tested only there. Coordinations are Hoppe's effective ones.", "known_errors": ["Mean errors of r²SCAN+rVV10 against measurements at room temperature, with marks that were set beforehand: monoclinic and polar fluorites' static permittivity, 17% on 4 values (mark 25%); bulk yttria-stabilised zirconia's static permittivity, 21% on 4 values (mark 20%) and 44% on 1 change with doping, which misses; doped tetragonal and cubic films' static permittivity, 41% on 6 values (mark 25%), which misses; yttria-stabilised zirconia's optical permittivity, 9% on 1 value (mark 10%).", "For HfO2 and its alloys alone, the sizes were off by these amounts: static permittivity −31 to +145% (8 values).", "For ZrO2 and its alloys alone, the sizes were off by these amounts: static permittivity −11 to +27% (6 values); optical permittivity +9% (1 value).", "Laboratories differ by up to about half on these permittivities. Stiffnesses, piezoelectric constants, strained films and uncompensated vacancies weren't checked against measurements.", "Against denser k-meshes, in one or two doped cells, the semilocal permittivities, stiffnesses and e33 moved by 0.2% at most, and the shears' e by under 2%, but the one k-point splits tetragonal HfO2's two equal principal values by up to 6%.", "In 16 polar cells VASP, along our DFT code's patterns of shifts, differed on average by 2.9% in the ions' part of ε33, 3.7% in e33 and 0.6% in C33.", "In 3 doped hafnias, the standard deviation between two or three quasi-random arrangements was 0 to 2% in the monoclinic phase's mean static permittivity, 1 to 5% in the polar one's, 18 to 39% in the tetragonal one's and 7 to 43% in e33.", "In 5 doped zirconias, the standard deviation between two or three quasi-random arrangements was 0 to 1% in the monoclinic phase's mean static permittivity, 1 to 10% in the polar one's, 2 to 7% in the tetragonal one's and 3 to 32% in e33."], "doubts": ["Some of these results are doubtful; see the notes after them."], "phases": {"polar orthorhombic (Pca2₁)": {"not_found": "It relaxed to a structure nearer to the tetragonal phase. It ended 0.46 Å rms from the pure tetragonal phase, with 11 atoms over 0.7 Å from its sites, and 24% of the way to the polar phase."}, "tetragonal (P4₂/nmc)": {"mean_static_permittivity": {"r²SCAN+rVV10": 25.1, "r²SCAN": 28.6, "PBEsol": 27.3, "LDA": 24.8, "HSE06": 28.9}, "static_permittivity's_principal_values": {"r²SCAN+rVV10": [22.1, 24.6, 28.7], "r²SCAN": [23.2, 25.8, 36.9], "PBEsol": [23.7, 26.4, 31.8], "LDA": [22.1, 24.8, 27.5], "HSE06": [22.9, 24.4, 39.3]}, "mean_optical_permittivity": {"r²SCAN+rVV10": 4.64, "r²SCAN": 4.61, "PBEsol": 5.05, "LDA": 5.05, "HSE06": 4.32}, "Hill_bulk_and_shear_moduli_GPa": {"r²SCAN+rVV10": [198, 64]}, "gap_eV": {"r²SCAN+rVV10": 4.24, "r²SCAN": 4.23, "PBEsol": 3.69, "LDA": 3.69, "HSE06": 5.46}, "lattice_constants_A": {"r²SCAN+rVV10": [5.178, 5.049, 5.043], "r²SCAN": [5.193, 5.062, 5.064], "PBEsol": [5.171, 5.047, 5.041], "LDA": [5.12, 5.004, 4.999], "HSE06": [5.181, 5.062, 5.06]}, "share_of_Hf_and_Zr_with_eight_bonds_of_those_that_vacancies_allow": {"r²SCAN+rVV10": 0.5, "r²SCAN": 0.54, "PBEsol": 0.5, "LDA": 0.54, "HSE06": 0.54}, "what_explains_them_in_r²SCAN+rVV10": {"volume_per_cation_site_A3": 32.96, "density_g_per_cm3": 7.608, "by_element": {"Ga": {"coordination": 4.9, "bond_A": 1.938, "bader_charge_e": 2.02, "mean_born_charge_e": 3.38, "shift_against_O_pm_per_MV_per_cm": 0.48}, "Hf": {"coordination": 6.5, "bond_A": 2.129, "bader_charge_e": 2.74, "mean_born_charge_e": 5.22, "shift_against_O_pm_per_MV_per_cm": 0.93}, "Zr": {"coordination": 6.3, "bond_A": 2.131, "bader_charge_e": 2.69, "mean_born_charge_e": 5.31, "shift_against_O_pm_per_MV_per_cm": 1.03}, "P": {"coordination": 4.0, "bond_A": 1.557, "bader_charge_e": 3.88, "mean_born_charge_e": 4.11, "shift_against_O_pm_per_MV_per_cm": 0.25}, "O": {"coordination": 2.8, "bond_A": 1.998, "bader_charge_e": -1.38, "mean_born_charge_e": -2.49}}, "largest_shear_stress_that_the_held_shape_leaves_GPa": 0.9, "anions'_mean_tetragonal_shift_along_a_b_c_A": [0.32, 0.13, 0.04], "effective_polar_frequency_per_cm": 284, "ions'_part_of_the_permittivity_33": {"linear": 21.7, "between fields of ±1 MV/cm": 22.0}}}, "monoclinic (P2₁/c)": {"mean_static_permittivity": {"r²SCAN+rVV10": 17.9, "r²SCAN": 18.5, "PBEsol": 18.7, "LDA": 17.6, "HSE06": 18.1}, "static_permittivity's_principal_values": {"r²SCAN+rVV10": [15.3, 17.1, 21.3], "r²SCAN": [15.7, 17.5, 22.2], "PBEsol": [16.2, 18.0, 22.1], "LDA": [15.2, 17.1, 20.4], "HSE06": [15.5, 17.1, 21.8]}, "mean_optical_permittivity": {"r²SCAN+rVV10": 4.44, "r²SCAN": 4.42, "PBEsol": 4.82, "LDA": 4.83, "HSE06": 4.13}, "Hill_bulk_and_shear_moduli_GPa": {"r²SCAN+rVV10": [180, 77]}, "gap_eV": {"r²SCAN+rVV10": 4.01, "r²SCAN": 4.03, "PBEsol": 3.47, "LDA": 3.45, "HSE06": 5.21}, "lattice_constants_A": {"r²SCAN+rVV10": [5.352, 5.187, 5.08], "r²SCAN": [5.371, 5.205, 5.093], "PBEsol": [5.345, 5.185, 5.09], "LDA": [5.293, 5.135, 5.051], "HSE06": [5.368, 5.208, 5.09]}, "what_explains_them_in_r²SCAN+rVV10": {"angles_deg": [90.0, 90.0, 101.0], "volume_per_cation_site_A3": 34.61, "density_g_per_cm3": 7.245, "by_element": {"Ga": {"coordination": 5.1, "bond_A": 1.971, "bader_charge_e": 2.01, "mean_born_charge_e": 3.47, "shift_against_O_pm_per_MV_per_cm": 0.75}, "Hf": {"coordination": 6.3, "bond_A": 2.106, "bader_charge_e": 2.72, "mean_born_charge_e": 5.13, "shift_against_O_pm_per_MV_per_cm": 0.58}, "Zr": {"coordination": 6.4, "bond_A": 2.127, "bader_charge_e": 2.68, "mean_born_charge_e": 5.2, "shift_against_O_pm_per_MV_per_cm": 0.6}, "P": {"coordination": 4.0, "bond_A": 1.551, "bader_charge_e": 3.87, "mean_born_charge_e": 4.08, "shift_against_O_pm_per_MV_per_cm": 0.1}, "O": {"coordination": 2.8, "bond_A": 1.992, "bader_charge_e": -1.37, "mean_born_charge_e": -2.45}}, "largest_shear_stress_that_the_held_shape_leaves_GPa": 4.1, "effective_polar_frequency_per_cm": 343, "ions'_part_of_the_permittivity_33": {"linear": 13.7, "between fields of ±1 MV/cm": 13.8}}}}, "changes": {"from": "Hf0.5Zr0.5O2, stress-free", "the tetragonal phase's mean static permittivity": {"r²SCAN+rVV10": -35.1, "r²SCAN": -48.7, "PBEsol": -36.1, "LDA": -21.4, "HSE06": -34.0, "methods_agree_on_the_sign": "yes"}, "the monoclinic phase's mean static permittivity": {"r²SCAN+rVV10": -0.6, "r²SCAN": -0.3, "PBEsol": -0.7, "LDA": -0.9, "HSE06": 0.0, "methods_agree_on_the_sign": "too close to tell"}}, "r²SCAN+rVV10_structure_of_the_tetragonal_phase": {"cell_A": [[10.356, 0.0, 0.0], [0.0, 10.098, 0.0], [0.0, 0.0, 10.086]], "fractional_positions": {"Ga": "0.9833 0.0089 0.0086; 0.5350 0.2463 0.2447; 0.5185 0.5225 0.5619", "Hf": "0.0009 0.0084 0.4798; 0.9945 0.2366 0.7544; 0.0243 0.5027 0.4893; 0.0089 0.7773 0.2248; 0.2494 0.2397 0.5151; 0.2250 0.7659 0.4828; 0.5125 0.2676 0.7353; 0.4913 0.5014 0.9960; 0.5012 0.7305 0.2667; 0.7417 0.9985 0.7465; 0.7393 0.2558 0.9934; 0.7655 0.2471 0.4899; 0.7596 0.7802 0.0026", "Zr": "0.0032 0.2560 0.2335; 0.9864 0.5251 0.0082; 0.9902 0.7536 0.7508; 0.2619 0.0169 0.2409; 0.2369 0.9974 0.7646; 0.2502 0.2643 0.0087; 0.2429 0.4918 0.7525; 0.2603 0.7543 0.0096; 0.5027 0.0165 0.0113; 0.4806 0.9943 0.5141; 0.7326 0.9859 0.2714; 0.7784 0.4908 0.7460; 0.7493 0.7268 0.5001", "P": "0.3183 0.4475 0.2932; 0.4979 0.7571 0.7744; 0.7443 0.4904 0.2522", "O": "0.1561 0.1487 0.1402; 0.1092 0.1512 0.3845; 0.1339 0.1140 0.6279; 0.0762 0.0875 0.8713; 0.0858 0.3788 0.0967; 0.1907 0.3941 0.3555; 0.1153 0.3645 0.6086; 0.1549 0.3299 0.8464; 0.1276 0.6496 0.1067; 0.0766 0.6558 0.3735; 0.1803 0.6086 0.5971; 0.0709 0.5817 0.8335; 0.1130 0.9037 0.1016; 0.1359 0.8990 0.3541; 0.0759 0.8571 0.5961; 0.1605 0.8277 0.8430; 0.4069 0.1494 0.1500; 0.3501 0.1003 0.4051; 0.3801 0.1454 0.6508; 0.3311 0.0920 0.9146; 0.3291 0.4228 0.1415; 0.4228 0.3569 0.3558; 0.3782 0.4048 0.6147; 0.3959 0.3587 0.8802; 0.4249 0.6591 0.1037; 0.3357 0.5914 0.3368; 0.4243 0.6561 0.6854; 0.3177 0.5865 0.9087; 0.3656 0.8984 0.1169; 0.3830 0.8481 0.3728; 0.3226 0.9001 0.6044; 0.4084 0.8495 0.8590; 0.6577 0.1073 0.1215; 0.6071 0.1341 0.3752; 0.6295 0.1103 0.6233; 0.5834 0.1594 0.8839; 0.5769 0.3453 0.0940; 0.6825 0.3766 0.3336; 0.6241 0.3662 0.5975; 0.6392 0.4116 0.8639; 0.6474 0.5762 0.1717; 0.5701 0.6286 0.4232; 0.6660 0.6119 0.6417; 0.5780 0.6785 0.8808; 0.6226 0.8452 0.1529; 0.6317 0.8789 0.4163; 0.5708 0.8551 0.6812; 0.6584 0.9257 0.9126; 0.9044 0.1657 0.0850; 0.8632 0.1172 0.3514; 0.8834 0.1083 0.6054; 0.8259 0.1497 0.8415; 0.8339 0.4158 0.1497; 0.9296 0.3534 0.3959; 0.8670 0.3531 0.6353; 0.8952 0.3770 0.8917; 0.8863 0.6658 0.1149; 0.8168 0.5820 0.3516; 0.9103 0.6143 0.6060; 0.8369 0.6406 0.8712; 0.8641 0.9117 0.1304; 0.8820 0.8575 0.3803; 0.8238 0.8485 0.6455; 0.9010 0.8845 0.8856"}}, "notes_on_the_results": {"doubts": ["In every method the tetragonal cell has distorted with the cell's own period, and only 50 to 54% of the Hf and Zr that could have eight bonds keep them. That can halve its permittivity."]}, "run_times": ["one phase's search with PET-MAD, and its r²SCAN+rVV10 relaxations in our DFT code, 6 runs (96 atoms): 391 to 1,779 s each on 8 vCPUs (Intel Xeon).", "r²SCAN+rVV10 relaxations and responses to fields and strains, for 2 phases, in our DFT code (96 atoms): 3,217 s on 16 vCPUs (Intel Xeon).", "the phases relaxed again in r²SCAN, in our DFT code, with steps from PET-MAD (96 atoms): 340 s on 8 vCPUs (Intel Xeon).", "r²SCAN relaxations and responses to fields and strains, for 2 phases, in our DFT code (96 atoms): 870 s on 16 vCPUs (AMD EPYC).", "the phases relaxed again in PBEsol, in our DFT code, with steps from PET-MAD (96 atoms): 325 s on 8 vCPUs (Intel Xeon).", "PBEsol relaxations and responses to fields and strains, for 2 phases, in our DFT code (96 atoms): 2,062 s on 16 vCPUs (Intel Xeon).", "the phases relaxed again in LDA, in our DFT code, with steps from PET-MAD (96 atoms): 184 s on 8 vCPUs (Intel Xeon).", "LDA relaxations and responses to fields and strains, for 2 phases, in our DFT code (96 atoms): 574 s on 16 vCPUs (AMD EPYC).", "HSE06 relaxations and responses to fields and strains, for 2 phases, in our DFT code (96 atoms): 236 s on one H100."]}